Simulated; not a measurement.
{"series": "Core levels of the products of the adsorption of S on the metals, nitrides and oxides that meet in selective deposition", "what_changes": "the surface", "about": "These values are gathered from the members' own records, and the series may have further members that aren't given here. A pair of members is compared in the methods that have both. The methods disagree on it if two put it in opposite orders, each by more than any stated margin, and it's otherwise too close to tell if one is within that margin. Signs are counted likewise. A percentage is null where the mean size is within the margin. Agreement between methods doesn't show that they're right.", "quantities": [{"quantity": "S 2p3/2 binding energy from the clean face's vacuum level, in eV", "methods_and_checks": ["Plane-wave PAW DFT in VASP 6.6.1, as the difference of total energies with and without a core hole, corrected on a surface for the hole's periodic images. Each functional takes the same structure, which r²SCAN+rVV10 in our DFT code relaxed, mostly from a learned potential's proposal. Each element's binding energies are tied to one measured line, so the functionals' agreement on their size shows little, and it's their changes between members that test them. The runs have a frozen core, and on our test molecules r²SCAN's 2p shifts of Al, Si, P and S were on average 6 to 7% larger than all-electron PySCF's, by up to 0.6 eV, and some metals' were off by as large a share or more. A small shift whose initial- and final-state parts nearly cancel can be off by a larger one. A member with unlike atoms of an element gives the sort that its note names. Unless the quantity names an element, that atom can be of another element from one member to the next, as the one that binds comes first. Outside metals each face has its own zero, its vacuum level, so a change of binding energy between faces includes that of their potentials, and spectra wouldn't show it as it stands. Members can differ in their site and coverage, and their own records have the known errors."], "members": [{"member": "β-Si₃N₄(0001) with 6.0 NH₂ and 6.0 NH per nm²", "note": "2p3/2 of S, bonded to N and Si of the surface; its sort is unchecked against measurements", "r²SCAN": 166.76, "HSE06": 166.84, "PBEsol": 166.77}, {"member": "α-cristobalite SiO₂(101) with 4.9 single silanols per nm²", "note": "2p3/2 of S, bonded to O and Si of the surface; its sort is unchecked against measurements", "r²SCAN": 169.55, "HSE06": 169.64, "PBEsol": 169.54}, {"member": "α-cristobalite SiO₂(101) with 2.4 OSiMe₃ and 2.4 OH per nm²", "note": "2p3/2 of S, bonded to C and Si of the surface; its sort is unchecked against measurements", "r²SCAN": 167.21, "HSE06": 167.21, "PBEsol": 167.23}], "agreement": {"margin": 0.1, "all methods": {"on_each_member's_sign": {"agree": 3, "disagree": 0}, "on_each_pair's_order": {"agree": 3, "disagree": 0}}, "HSE06 against r²SCAN": {"on_each_member's_sign": {"agree": 3, "disagree": 0}, "on_each_pair's_order": {"agree": 3, "disagree": 0}, "mean_difference": 0.0567, "mean_absolute_difference_as_percent_of_the_mean_size": 0.0, "mean_absolute_difference_in_changes_between_members_as_percent_of_their_mean_size": 3.2}, "PBEsol against r²SCAN": {"on_each_member's_sign": {"agree": 3, "disagree": 0}, "on_each_pair's_order": {"agree": 3, "disagree": 0}, "mean_difference": 0.00667, "mean_absolute_difference_as_percent_of_the_mean_size": 0.0, "mean_absolute_difference_in_changes_between_members_as_percent_of_their_mean_size": 1.1}}}, {"quantity": "shift from the substrate's own line, of a surface atom that the species has changed, in eV", "methods_and_checks": ["Plane-wave PAW DFT in VASP 6.6.1, as the difference of total energies with and without a core hole, corrected on a surface for the hole's periodic images. Each functional takes the same structure, which r²SCAN+rVV10 in our DFT code relaxed, mostly from a learned potential's proposal. Each element's binding energies are tied to one measured line, so the functionals' agreement on their size shows little, and it's their changes between members that test them. The runs have a frozen core, and on our test molecules r²SCAN's 2p shifts of Al, Si, P and S were on average 6 to 7% larger than all-electron PySCF's, by up to 0.6 eV, and some metals' were off by as large a share or more. A small shift whose initial- and final-state parts nearly cancel can be off by a larger one. A member with unlike atoms of an element gives the sort that its note names. Unless the quantity names an element, that atom can be of another element from one member to the next, as the one that binds comes first. Outside metals each face has its own zero, its vacuum level, so a change of binding energy between faces includes that of their potentials, and spectra wouldn't show it as it stands. Members can differ in their site and coverage, and their own records have the known errors."], "members": [{"member": "β-Si₃N₄(0001) with 6.0 NH₂ and 6.0 NH per nm²", "note": "2p3/2 of surface Si bonded to 3 N, and to S of the species; its sort is unchecked against measurements", "r²SCAN": 0.15, "HSE06": 0.19, "PBEsol": 0.15}, {"member": "α-cristobalite SiO₂(101) with 4.9 single silanols per nm²", "note": "2p3/2 of surface Si bonded to 3 O, and to S of the species; its sort is unchecked against measurements", "r²SCAN": -0.37, "HSE06": -0.33, "PBEsol": -0.34}, {"member": "α-cristobalite SiO₂(101) with 2.4 OSiMe₃ and 2.4 OH per nm²", "note": "2p3/2 of surface Si bonded to O and 2 C, and to S of the species; its sort is unchecked against measurements", "r²SCAN": -1.84, "HSE06": -1.83, "PBEsol": -1.67}], "agreement": {"margin": 0.1, "all methods": {"on_each_member's_sign": {"agree": 3, "disagree": 0}, "on_each_pair's_order": {"agree": 3, "disagree": 0}}, "HSE06 against r²SCAN": {"on_each_member's_sign": {"agree": 3, "disagree": 0}, "on_each_pair's_order": {"agree": 3, "disagree": 0}, "mean_difference": 0.03, "mean_absolute_difference_as_percent_of_the_mean_size": 3.8, "mean_absolute_difference_in_changes_between_members_as_percent_of_their_mean_size": 1.5}, "PBEsol against r²SCAN": {"on_each_member's_sign": {"agree": 3, "disagree": 0}, "on_each_pair's_order": {"agree": 3, "disagree": 0}, "mean_difference": 0.0667, "mean_absolute_difference_as_percent_of_the_mean_size": 8.5, "mean_absolute_difference_in_changes_between_members_as_percent_of_their_mean_size": 8.5}}}]}